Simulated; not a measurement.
{"formula": "PdCuSb4", "space_group": "P2_1/c", "property": "plasma frequency and Fermi velocity", "method": {"name": "r²SCAN", "program": "The DFT code and BoltzTraP2 26.3.1", "known_error": "In our tests on 28 metals, its plasma frequencies missed the measured ones by 13% in the median and were mostly too high, most of all in the magnets Fe and FeSn, at 1.7 and 2.6 times the measured."}, "notes": ["BoltzTraP2 interpolated the bands from 4138 irreducible k-points. The sums over the Fermi surface are at 300 K, without spin–orbit coupling. The plasma frequency is Drude's, unscreened. All electrons are taken to have one mean free path λ, which isn't calculated. Correlations that make electrons heavier are left out."], "values": {"plasma_frequency_eV": 4.31, "rms_fermi_velocity_1e5_m_per_s": 5.73, "resistivity_times_mean_free_path_1e-16_ohm_m2": 16.2, "lowest_plasma_frequency_eV": 4.15, "highest_plasma_frequency_eV": 4.4, "resistivity_times_mean_free_path_along_best_axis_1e-16_ohm_m2": 15.4, "resistivity_times_mean_free_path_along_worst_axis_1e-16_ohm_m2": 17.4}, "structure": {"cell": {"a": 6.469, "b": 6.498, "c": 6.501, "beta": 89.85}, "sites": [["Pd", "2a", 0, 0, 0], ["Cu", "2d", 0.5, 0, 0.5], ["Sb", "4e", 0.1292, 0.1257, 0.6264], ["Sb", "4e", 0.3745, 0.6301, 0.6287]], "relaxed_in": "r²SCAN", "starting_structure": "a calculated one from the Alexandria database"}, "ground_state": {"method": "r²SCAN", "program": "dft", "energy_above_hull_meV_per_atom": 61, "magnetic_order": "none"}, "notes_on_the_results": {"notes": ["The plasma frequency is 4.40 eV at 16° from [101], 4.37 along b and 4.15 at 16° from [10−1], with a root mean square of 4.31. On their own k-mesh, these sums have 0.49 states per eV and atom at the Fermi level.", "The resistivity times λ is 15.4 × 10⁻¹⁶ Ω m² at 15° from [101], 15.9 along b and 17.4 at 15° from [10−1], with a harmonic mean of 16.2."]}, "run_times": {"this_property": ["r²SCAN single point with band energies, 13 runs (12 atoms, 180 k-points): from 15 s (bands at 78 k-points) to 57 s (bands at 1,034 k-points) on 16 vCPUs (AMD EPYC), summing to 8.0 min.", "BoltzTraP2, band interpolation and Boltzmann transport, 4 runs (12 atoms, 5 bands): from 3 s (78 irreducible k-points) to 11 s (1,486 irreducible k-points) on 4 vCPUs (AMD EPYC), summing to 22 s.", "BoltzTraP2, band interpolation and Boltzmann transport (12 atoms, 5 bands, 4,138 irreducible k-points): 55 s on 32 vCPUs (AMD EPYC).", "Together these used 2.6 vCPU-hours."]}}